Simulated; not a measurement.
{"film": "amorphous In–Ga–Zn oxide (In:Ga:Zn = 5:1:3)", "defect": "none", "method": "Plane-wave PAW DFT in VASP 6.6.1, with the potentials In_d, Ga_d_GW, Zn, O and H, at 450 eV, in a periodic amorphous cell of about 72 metal atoms, made self-consistent at the one k-point (¼, ¼, ¼). Each run begins with a rough one in PBEsol, which in a charged cell gives a BRMIX warning, as it starts from neutral atoms. Every run is a single point at a structure that r²SCAN relaxed in our DFT code, in a cell that a learned potential had quenched. r²SCAN and LAK are meta-GGAs, and HSE06 is a screened hybrid. A quadrupole coupling, as NMR sees it, is C_Q = eQV_zz/h, where V_zz is the largest principal value in size of the electric field gradient at the nucleus, with the atoms at rest and no spin. η is that tensor's asymmetry, from 0 to 1, and near 1 the sign of C_Q means little. Q is 2.85783 for ²H, −25.58 for ¹⁷O, 772 for ¹¹⁵In, 107 for ⁷¹Ga and 122 for ⁶⁷Zn, in mb (Pyykkö, Mol. Phys. 116, 1328, 2018), the last good to 8%. The cores are frozen, so their polarisation is left out. Semicore r²SCAN frees the s and p shells under the metals' d shells, with their _sv_GW potentials at 520 eV. In, Ga and Zn count as bonded to O within 2.65, 2.35 and 2.5 Å, and to H within 2.45, 2.2 and 2.25, and H to O within 1.3.", "film's_making": "The film is modelled by 6 cubic, periodic and stoichiometric cells of 168 atoms, with no surface and no hydrogen of their own. A learned potential cooled each from a melt, at 10 K/ps from 1,900 to 700 K, at no pressure. 2 more of this film's cells were dropped for beginning to crystallise. r²SCAN relaxed the cells to zero pressure, though a cube keeps a shear stress of about 1 GPa, and aged them: it put a vacancy (neutral, and +2) or a proton at each O, or a hydride beside each metal atom, relaxed, undid that and relaxed again, and kept any form that was over 0.04 eV lower with no O–O or metal–metal bond. A wider search can still find lower ones. A sputtered or ALD film isn't made so, and its structure may differ.", "known_errors": "Against PySCF's r²SCAN with all electrons in 11 small molecules, the gradients at In, Ga and Zn were on average 10 to 12% too small with the usual potentials, and 2 to 4% with semicore ones, which free the next s and p shells. With either they were about 4% too small at O, and 3% too large at H. In four cells of amorphous InGaZnO₄, semicore potentials raised In's by 10%, Ga's by 9% and Zn's by 4%. No value here is corrected for that. In five defects' cells with the usual potentials, a cutoff of 600 eV or four k-points moved an element's in r²SCAN by under 1% on average. No larger cell was tried, and no second code has repeated a film.", "lab_check": "Against seven measured couplings of Zn, Ga and O in crystalline oxides and hydroxides, r²SCAN's median miss was 20%, which misses our bar of 15%, LAK's 20% and HSE06's 18%. r²SCAN's were 20 to 26% too small at three Ga, 43% at the one Zn, and up to 17% too large at three O. With semicore potentials, which we tried afterwards, its median miss was 18%. We found none at In or H, or in a film.", "series": "Quadrupole couplings: perfect cells of amorphous In–Ga–Zn oxide (In:Ga:Zn = 5:1:3)", "cell": {"name": "cell 5", "atoms": "In40 Ga8 Zn24 O96", "side_Å": 12.97, "film's_density_g/cm³": 6.31}, "¹¹⁵In": {"columns": "the atom (and its neighbours), its shortest and longest bonds in Å, C_Q in MHz in r²SCAN, LAK, HSE06 and semicore r²SCAN, and η in r²SCAN", "rows": ["0 (6 O) 2.15 2.28 -73 -74 -75 -80 0.94", "1 (5 O) 2.04 2.26 339 336 357 376 0.85", "2 (5 O) 2.05 2.38 -248 -247 -263 -272 0.99", "3 (4 O) 2.00 2.13 194 195 205 213 0.43", "4 (6 O) 2.10 2.40 -86 -84 -90 -109 0.71", "5 (5 O) 2.14 2.16 256 252 270 280 0.12", "6 (5 O) 2.09 2.21 232 229 246 250 0.61", "7 (5 O) 2.02 2.26 -156 -155 -164 -158 0.34", "8 (5 O) 2.07 2.20 -175 -171 -186 -198 0.61", "9 (6 O) 2.15 2.20 99 96 105 113 0.70", "10 (6 O) 2.10 2.31 -135 -134 -141 -147 0.69", "11 (6 O) 2.18 2.39 200 196 213 222 0.55", "12 (5 O) 2.03 2.33 245 244 258 259 0.30", "13 (6 O) 2.09 2.37 -271 -270 -285 -282 0.24", "14 (6 O) 2.13 2.49 140 139 147 141 0.17", "15 (6 O) 2.11 2.49 323 320 341 360 0.40", "16 (6 O) 2.14 2.46 143 143 151 168 0.83", "17 (6 O) 2.09 2.26 -134 -135 -141 -141 0.47", "18 (5 O) 2.09 2.18 242 240 253 266 0.58", "19 (5 O) 2.01 2.50 324 320 339 341 0.41", "20 (6 O) 2.12 2.36 113 112 120 122 0.52", "21 (6 O) 2.04 2.41 294 292 306 308 0.78", "22 (5 O) 2.07 2.15 202 199 211 219 0.65", "23 (6 O) 2.16 2.23 114 111 120 117 0.49", "24 (6 O) 2.11 2.34 -114 -113 -118 -128 0.30", "25 (6 O) 2.10 2.42 -166 -164 -174 -184 0.44", "26 (5 O) 2.08 2.28 -125 -124 -134 144 0.93", "27 (6 O) 2.09 2.42 -231 -229 -242 -240 0.66", "28 (6 O) 2.02 2.55 -200 -198 -213 -221 0.26", "29 (5 O) 2.05 2.25 246 244 261 275 0.66", "30 (5 O) 2.05 2.57 331 326 -347 364 0.99", "31 (5 O) 2.02 2.34 -339 -337 -355 -356 0.38", "32 (6 O) 2.07 2.29 -225 -223 -237 -232 0.21", "33 (5 O) 2.08 2.21 258 256 270 281 0.60", "34 (6 O) 2.05 2.51 249 247 261 268 0.59", "35 (5 O) 2.06 2.20 300 296 317 334 0.74", "36 (5 O) 2.04 2.38 192 191 202 206 0.82", "37 (5 O) 2.04 2.29 -255 -252 -269 -264 0.68", "38 (7 O) 2.18 2.57 132 131 141 150 0.91", "39 (5 O) 2.05 2.26 132 130 141 130 0.59"], "mean_size_of_C_Q_MHz": {"all": {"r²SCAN": 206, "LAK": 204, "HSE06": 217, "semicore r²SCAN": 223}, "the 19 with 5 O": {"r²SCAN": 242, "LAK": 239, "HSE06": 255, "semicore r²SCAN": 262}, "the 19 with 6 O": {"r²SCAN": 174, "LAK": 173, "HSE06": 183, "semicore r²SCAN": 189}}}, "⁷¹Ga": {"columns": "the atom (and its neighbours), its shortest and longest bonds in Å, C_Q in MHz in r²SCAN, LAK, HSE06 and semicore r²SCAN, and η in r²SCAN", "rows": ["40 (4 O) 1.81 1.85 -9.8 -9.8 -10.3 -11.2 0.71", "41 (4 O) 1.81 1.89 -13.2 -13.2 -13.8 -14.4 0.80", "42 (4 O) 1.84 1.88 8.7 8.6 9.0 9.7 0.89", "43 (4 O) 1.81 1.89 -9.8 -9.9 -10.2 -11.3 0.26", "44 (4 O) 1.82 1.88 -9.2 -9.1 -9.6 -10.1 0.10", "45 (5 O) 1.84 1.99 -10.7 -10.6 -11.2 -11.7 0.95", "46 (4 O) 1.79 1.94 -20.3 -20.3 -21.2 -22.2 0.96", "47 (4 O) 1.79 1.87 7.9 7.9 8.2 8.8 0.73"], "mean_size_of_C_Q_MHz": {"all": {"r²SCAN": 11.2, "LAK": 11.2, "HSE06": 11.7, "semicore r²SCAN": 12.4}, "the 7 with 4 O": {"r²SCAN": 11.3, "LAK": 11.2, "HSE06": 11.8, "semicore r²SCAN": 12.5}}}, "⁶⁷Zn": {"columns": "the atom (and its neighbours), its shortest and longest bonds in Å, C_Q in MHz in r²SCAN, LAK, HSE06 and semicore r²SCAN, and η in r²SCAN", "rows": ["48 (4 O) 1.88 1.99 -18.6 -18.9 -19.5 -19.0 0.25", "49 (4 O) 1.90 2.26 37.4 38.2 37.9 38.6 0.10", "50 (4 O) 1.91 2.02 10.1 10.1 10.4 10.4 0.68", "51 (4 O) 1.92 2.04 32.7 33.4 33.3 33.8 0.34", "52 (5 O) 1.92 2.35 -17.6 -17.7 -18.1 -18.4 0.70", "53 (5 O) 1.99 2.20 -17.5 -18.0 -18.1 -18.0 0.97", "54 (4 O) 1.90 2.01 -16.3 -16.5 -17.2 -17.9 0.65", "55 (4 O) 1.92 2.04 18.6 19.0 19.1 18.9 0.22", "56 (5 O) 1.89 2.32 24.7 25.3 24.9 26.5 0.73", "57 (4 O) 1.94 2.08 40.6 41.4 40.7 42.9 0.14", "58 (4 O) 1.97 2.00 17.4 17.6 -17.9 18.6 0.98", "59 (4 O) 1.98 2.07 17.8 18.2 18.1 18.9 0.95", "60 (4 O) 1.92 2.04 -20.8 -21.1 -22.0 -21.4 0.34", "61 (4 O) 1.89 2.12 22.9 23.2 -24.0 -23.7 0.99", "62 (4 O) 1.97 2.04 9.6 9.8 10.0 -10.4 0.98", "63 (4 O) 1.93 2.02 -22.3 -22.4 -23.3 23.1 0.96", "64 (5 O) 2.00 2.17 -21.1 -21.6 -21.7 -21.5 0.85", "65 (4 O) 1.91 2.15 -33.2 -33.5 -34.5 -33.8 0.55", "66 (4 O) 1.91 1.98 13.2 13.6 13.4 13.5 0.60", "67 (4 O) 1.96 2.08 -8.9 -9.1 -9.1 -10.4 0.46", "68 (5 O) 1.98 2.15 21.8 22.1 22.0 22.5 0.57", "69 (5 O) 2.03 2.12 16.2 16.7 16.4 16.9 0.32", "70 (4 O) 1.98 2.05 16.0 16.3 16.5 16.8 0.92", "71 (5 O) 2.01 2.23 8.9 9.2 9.0 9.0 0.71"], "mean_size_of_C_Q_MHz": {"all": {"r²SCAN": 20.2, "LAK": 20.5, "HSE06": 20.7, "semicore r²SCAN": 21.0}, "the 17 with 4 O": {"r²SCAN": 21.0, "LAK": 21.3, "HSE06": 21.6, "semicore r²SCAN": 21.9}, "the 7 with 5 O": {"r²SCAN": 18.3, "LAK": 18.6, "HSE06": 18.6, "semicore r²SCAN": 19.0}}}, "¹⁷O": {"columns": "the atom (and its neighbours), its shortest and longest bonds in Å, C_Q in MHz in r²SCAN, LAK, HSE06 and semicore r²SCAN, and η in r²SCAN", "rows": ["72 (In3Zn) 2.04 2.50 3.67 3.34 3.89 3.66 0.83", "73 (In3Zn) 2.00 2.37 1.23 1.08 1.28 1.20 0.40", "74 (In2Zn2) 1.97 2.09 2.39 2.28 -2.54 2.38 0.95", "75 (In2Zn) 1.89 2.10 3.21 -2.98 3.44 3.22 0.98", "76 (In2Zn2) 1.99 2.28 -1.55 -1.53 -1.63 -1.56 0.76", "77 (In2Ga) 1.87 2.11 5.71 5.16 6.00 5.71 0.15", "78 (InZn3) 1.97 2.27 -1.58 -1.39 -1.67 -1.58 0.79", "79 (InZn2) 1.90 2.05 4.47 4.08 4.65 4.45 0.35", "80 (In3Zn) 1.97 2.25 -1.93 -1.86 -2.07 -1.94 0.87", "81 (In3) 2.04 2.10 3.98 3.70 4.16 3.98 0.27", "82 (In4) 2.11 2.21 2.27 2.10 2.40 2.26 0.17", "83 (InGaZn) 1.79 2.10 4.48 4.11 4.69 4.49 0.35", "84 (In4) 2.12 2.26 -1.57 -1.40 -1.71 -1.58 0.59", "85 (In2Zn) 1.91 2.02 5.70 5.17 6.00 5.70 0.44", "86 (In4) 2.15 2.22 3.43 3.25 3.61 3.43 0.67", "87 (InGaZn2) 1.98 2.16 2.26 2.21 2.34 2.26 0.80", "88 (In3Ga) 1.88 2.49 2.54 2.39 2.64 2.54 0.85", "89 (In2Zn2) 1.91 2.23 1.02 0.93 1.09 1.02 0.87", "90 (In3Zn) 2.04 2.26 1.61 1.44 1.73 1.58 0.70", "91 (In3Zn) 1.98 2.28 -1.21 -1.12 -1.23 -1.19 0.82", "92 (In2Zn2) 1.93 2.15 2.94 2.74 3.09 2.93 0.42", "93 (In3Zn) 2.00 2.25 4.81 4.48 5.05 4.81 0.50", "94 (In2Zn) 2.07 2.15 3.39 3.11 3.68 3.41 0.58", "95 (In4) 2.18 2.30 1.39 1.45 1.37 1.39 0.39", "96 (In3Zn) 2.01 2.29 2.03 1.94 2.09 2.02 0.46", "97 (In2Ga) 1.81 2.24 -2.70 -2.59 -2.79 -2.70 0.94", "98 (In2Ga) 1.81 2.16 5.29 4.98 5.51 5.29 0.34", "99 (In2Zn2) 2.03 2.32 4.35 4.15 4.48 4.33 0.41", "100 (In2Zn2) 1.97 2.16 -1.70 -1.61 -1.78 -1.68 0.63", "101 (In4) 2.02 2.23 -2.30 -2.12 -2.44 -2.27 0.44", "102 (InZn3) 1.92 2.32 -0.55 -0.61 -0.62 -0.57 0.80", "103 (In2Zn2) 1.99 2.27 -1.52 -1.46 -1.62 -1.51 0.64", "104 (In2Zn2) 1.97 2.19 2.82 2.73 2.91 2.82 0.25", "105 (InGaZn) 1.84 2.33 3.88 3.60 4.09 3.90 0.28", "106 (GaZn2) 1.82 2.10 2.26 2.12 2.36 2.27 0.61", "107 (In4) 2.10 2.42 0.95 0.95 0.93 0.92 0.43", "108 (InGaZn) 1.87 2.07 5.17 4.74 5.41 5.18 0.56", "109 (In2Ga) 1.82 2.19 2.77 2.61 2.93 2.78 0.24", "110 (InGaZn2) 1.93 2.23 -3.09 -2.91 -3.27 -3.08 0.48", "111 (Ga2Zn) 1.89 2.03 3.38 3.21 3.49 3.38 0.55", "112 (In2Zn2) 1.93 2.26 2.59 2.34 2.76 2.60 0.75", "113 (In3Zn) 1.94 2.57 -2.05 -1.97 -2.18 -2.04 0.92", "114 (In2Zn) 2.00 2.08 5.54 5.15 5.84 5.52 0.32", "115 (In2Ga) 1.81 2.20 5.27 5.01 5.47 5.28 0.47", "116 (In4) 2.07 2.46 1.98 1.76 2.12 1.97 0.40", "117 (In2Zn2) 1.98 2.35 2.88 2.64 3.09 2.88 0.23", "118 (In4) 2.14 2.29 3.78 3.54 3.97 3.77 0.90", "119 (In4) 2.10 2.55 3.94 3.60 4.14 3.92 0.89", "120 (In3Zn) 2.01 2.18 -1.78 -1.73 -1.86 -1.77 0.38", "121 (InGaZn) 1.84 2.11 5.45 5.12 5.65 5.45 0.31", "122 (In2Zn2) 2.11 2.21 3.96 3.65 4.19 3.96 0.25", "123 (In2Zn2) 1.99 2.27 1.81 1.75 1.85 1.80 0.80", "124 (In2Zn2) 1.93 2.28 4.20 3.96 4.34 4.19 0.73", "125 (In2Zn2) 2.01 2.18 1.86 1.76 2.00 1.87 0.48", "126 (In2Ga) 1.85 2.20 4.33 4.04 4.54 4.34 0.51", "127 (InGaZn2) 1.93 2.27 2.18 2.11 2.25 2.19 0.57", "128 (In3Zn) 2.05 2.40 1.87 1.59 2.03 1.87 0.91", "129 (In3Zn) 1.94 2.36 2.26 2.10 2.35 2.25 0.14", "130 (InGaZn2) 1.85 2.17 -2.71 -2.60 -2.83 -2.72 0.16", "131 (In4) 2.14 2.38 1.38 1.15 1.61 1.37 0.88", "132 (InZn3) 1.97 2.24 2.76 2.51 2.92 2.77 0.33", "133 (InGaZn2) 1.86 2.16 -2.06 -1.98 -2.11 -2.07 0.72", "134 (In4) 2.11 2.49 -0.84 -0.88 0.83 -0.84 0.92", "135 (In2Zn2) 1.92 2.18 -1.07 -1.11 -0.98 -1.05 0.74", "136 (In2Zn) 2.02 2.05 4.12 3.79 4.31 4.12 0.91", "137 (GaZn3) 1.87 2.11 -2.82 -2.68 -2.90 -2.81 0.93", "138 (In3Zn) 2.12 2.19 2.14 2.02 2.26 2.15 0.59", "139 (In3) 2.05 2.26 4.77 4.41 5.05 4.76 0.78", "140 (In3Zn) 2.08 2.29 3.35 3.24 3.51 3.35 0.52", "141 (In2GaZn) 1.88 2.57 3.79 3.60 3.93 3.78 0.43", "142 (In3Zn) 2.11 2.30 3.32 3.00 3.59 3.32 0.56", "143 (In3Ga) 1.88 2.42 2.85 2.60 3.01 2.85 0.79", "144 (In3Zn) 2.04 2.21 2.13 1.96 2.26 2.13 0.54", "145 (In3Zn) 1.91 2.38 1.84 1.65 1.98 1.84 0.77", "146 (In2Zn2) 2.01 2.23 2.91 2.72 3.07 2.91 0.37", "147 (In3) 2.03 2.26 4.07 3.71 4.36 4.07 0.51", "148 (InGaZn2) 1.85 2.17 -2.07 -2.02 -2.13 -2.08 0.55", "149 (GaZn3) 1.87 2.08 2.88 2.73 3.01 2.89 0.52", "150 (In2Zn) 1.89 2.12 4.29 3.93 4.53 4.27 0.16", "151 (In2Zn2) 1.91 2.23 -1.22 -1.11 -1.35 -1.22 0.48", "152 (InGa2) 1.85 2.12 5.31 4.96 5.52 5.32 0.58", "153 (In4) 2.07 2.34 3.71 3.42 3.92 3.70 0.44", "154 (In4Zn) 2.17 2.51 -1.57 1.58 -1.65 -1.57 0.99", "155 (In4) 2.15 2.39 2.79 2.57 3.02 2.79 0.79", "156 (In2Ga) 1.87 2.13 4.71 4.42 4.91 4.70 0.36", "157 (In3Zn) 1.98 2.41 2.53 2.31 2.76 2.54 0.60", "158 (In2GaZn) 1.97 2.33 2.28 2.17 2.40 2.28 0.22", "159 (InGaZn) 1.83 2.13 4.34 3.98 4.56 4.35 0.52", "160 (In2GaZn) 1.88 2.26 3.41 3.25 3.55 3.41 0.84", "161 (In2Ga) 1.83 2.18 5.37 4.93 5.67 5.37 0.16", "162 (In4) 2.11 2.28 1.96 1.86 2.05 1.95 0.29", "163 (InGaZn) 1.88 2.14 3.52 3.22 3.71 3.52 0.86", "164 (In4) 2.14 2.21 2.44 2.35 2.54 2.43 0.81", "165 (In2Zn2) 1.92 2.20 2.14 1.98 2.29 2.13 0.25", "166 (InGaZn) 1.79 2.20 -4.99 -4.65 -5.24 -5.00 0.85", "167 (In2Zn) 1.98 2.05 5.38 4.95 5.63 5.38 0.36"], "mean_size_of_C_Q_MHz": {"all": {"r²SCAN": 2.99, "LAK": 2.79, "HSE06": 3.14, "semicore r²SCAN": 2.98}, "the 29 with 3 metals": {"r²SCAN": 4.41, "LAK": 4.08, "HSE06": 4.63, "semicore r²SCAN": 4.41}, "the 66 with 4 metals": {"r²SCAN": 2.38, "LAK": 2.23, "HSE06": 2.51, "semicore r²SCAN": 2.38}}}, "run_times": ["r²SCAN ground state, with core levels and field gradients, in VASP (168 atoms): 848 s on 16 vCPUs (Intel Xeon).", "LAK ground state, with core levels and field gradients, in VASP (168 atoms): 760 s on 16 vCPUs (AMD EPYC).", "HSE06 ground state, with core levels and field gradients, in VASP (168 atoms): 3,618 s on 16 vCPUs (AMD EPYC).", "semicore r²SCAN ground state, with core levels and field gradients, in VASP (168 atoms): 1,640 s on 16 vCPUs (AMD EPYC)."]}